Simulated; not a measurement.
{"formula": "Cu2MgSnS4", "space_group": "I-42m", "property": "point defect", "of": {"defect": "Sm on Cu's site"}, "method": {"name": "HSE06 supercell at one k-point, with the atoms held where r²SCAN left them after a search in PBEsol, and corrected for its size, with the 4f electrons of Sm held in the core, as many as Sm³⁺ has", "program": "VASP 6.6.1, with our DFT code for the band gap and the permittivities, and pydefect 0.10.1 for the correction", "known_error": "This sort of defect wasn't checked systematically, but donors' levels deeper than 0.1 eV were 0.3 eV from measured ones on average, and anion vacancies' 0.5 eV; any level at which the 4f shell of Sm gains or loses an electron is missing, and so is any charge that needs one."}, "notes": ["Charges from +2 to 0 were calculated, in a supercell of 48 atoms whose images lie 10.3 Å apart. There, at one mean-value k-point, away from Γ, VASP relaxed eleven defect structures with PBEsol, and then, with r²SCAN, the best at each charge that the defect held. A relaxation stops, often at its first step in the second functional, once it is predicted to gain under 4 meV more in the first or 8 meV in the second, and that gain is counted. One that runs out of steps may have up to 50 meV left. The size correction (after Kumagai and Oba) uses a static permittivity of 9.9 to 10.2 by axis.", "Only the nearest neighbours are listed, so longer bonds may be left out.", "The remaining notes are on the crystal's structure and ground state.", "r²SCAN puts Cu's and Ag's filled d levels too high, so such a compound's gap is typically 0.6 to 1.1 eV too narrow, and can close."], "caution": "Some of these results are doubtful; see the notes after them.", "structure": {"cell": {"a": 5.523, "c": 10.813}, "sites": [["Cu", "4d", 0, 0.5, 0.25], ["Mg", "2a", 0, 0, 0], ["Sn", "2b", 0, 0, 0.5], ["S", "8i", 0.2484, 0.2484, 0.3641]], "relaxed_in": "r²SCAN", "starting_structure": "a calculated one, made by putting other elements into a structure from the Materials Project or the Crystallography Open Database and relaxing it with the learned potential PET-OMat"}, "values": {"host_band_gap_eV": 1.48, "stable_charges": [2, 0], "further_charges_may_be_stable": true, "transition_levels": [{"charges": "+2/0", "above_valence_band_eV": 0.95, "below_conduction_band_eV": 0.53}]}, "ground_state": {"method": "r²SCAN", "program": "our DFT code", "energy_above_hull_meV_per_atom": 19, "magnetic_order": "none"}, "notes_on_the_results": {"notes": ["VASP then ran HSE06 on three of the defect's structures and on the perfect cell, with the atoms held. Those are the states that were stable in r²SCAN or might become so, and the hybrid hasn't tested any other charge. The valence-band top is the perfect cell's highest level, moved by r²SCAN's step from its k-point to the true top, and the gap of 1.5 eV is HSE06's by our DFT code. These values leave out spin–orbit coupling, which narrows the ground state's gap by 0.03 eV.", "As the Fermi level rises through the gap, the defect's charge goes from +2 to 0. (+2/0) lies 0.95 eV above the valence-band top and 0.53 eV below the conduction-band bottom. It takes more than one electron at once (negative U), and there the charge +1 lies 0.24 eV higher. No negative state was found to be stable in the gap.", "Counting from the valence-band top, the study from r²SCAN's energies, in the same gap, has (+2/0) at 1.00 eV.", "At a charge of +2, it has 4 S at 2.64 Å, where Cu had 4 S at 2.31 Å. At a charge of 0, it has 5 S at 2.64 to 2.80 Å and 1 Cu at 3.19 Å, where Cu had 4 S at 2.31 Å, and lies 0.8 Å off the site, and one S atom has moved 1.0 Å towards the defect's site.", "The 4f electrons of Sm are held in the core, so any band edge, level or trapping that they would bring is left out. No run was made at a negative charge, since the search stops where PBEsol shows no level of the defect's own for more electrons, so such a state isn't ruled out."]}, "run_times": {"this_property": ["Our DFT code, HSE06 single point with band energies (8 atoms, 5×5×5 k-mesh, bands at 1 k-point): 47 s on 16 vCPUs (AMD EPYC).", "Our DFT code, r²SCAN single point with band energies (8 atoms, 147 k-points, bands at 4 k-points): 9 s on 4 vCPUs (AMD EPYC).", "Our DFT code, r²SCAN DFPT Γ-point phonons, permittivity and Born charges with their ground state (8 atoms, 245 k-points, 980-point k-mesh for the density and further k-points of its own for the field's response): 80 s on 16 vCPUs (AMD EPYC).", "pydefect, finite-size charge corrections, 15 runs: 1 to 3 s each on 4 vCPUs, summing to 31 s.", "Its runs, timed or not, include those on the perfect crystal, and the semilocal search for the defect's structures."]}}